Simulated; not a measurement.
{"formula": "V4Al41", "space_group": "F-43m", "property": "orbital make-up of the electronic states", "method": {"name": "r²SCAN, with Löwdin's projections of the states", "program": "our DFT code", "known_error": "In our tests on 61 crystals, our DFT code and VASP agreed within 0.05 eV on a centre and 1 point on a share nine times in ten, but another choice of orbitals often changes a share by 10 to 60% of itself, and typically moves a centre by 0.1 eV, or by 0.3 for an early metal's d and 0.7 for a metal's p."}, "notes": ["Our DFT code projects the states on free atoms' orbitals, made orthogonal by Löwdin's method, and our own script averages over energy, so counts and shares are approximate.", "A shell's centre is the mean energy of the middle 80% of its filled states, over all its element's atoms, and its marks are the means around their 10% and 90% points. Its count includes its share of the bonds, so a formally empty shell has one too.", "Energies are from the Fermi level, and states are counted down to −17 eV. A shell may have gaps between its marks, so its centre is a mean and needn't be a level. Weight in a distant band can pull a mark far out, and the centre too.", "Densities of states are of both spins, and are converged to about 5%, except beside narrow peaks and in dips. Those at the Fermi level are averaged over about 0.1 eV, so beside a steep edge they take in its tail.", "The rest of the states lies in shells that aren't named, such as most elements' outer s, or in no orbital, as between the atoms. Most metals' empty p shells aren't projected on, so their neighbours' counts and shares take in part of that weight."], "structure": {"cell": {"a": 14.344}, "sites": [["V", "16e", 0.3749, 0.3749, 0.3749], ["Al", "4a", 0, 0, 0], ["Al", "16e", 0.8762, 0.8762, 0.8762], ["Al", "24f", 0.3602, 0, 0], ["Al", "24g", 0.1105, 0.25, 0.25], ["Al", "48h", 0.0655, 0.0655, 0.1987], ["Al", "48h", 0.1846, 0.1846, 0.5514]], "relaxed_in": "r²SCAN", "starting_structure": "a calculated one from the Materials Project"}, "values": {"filled_shells": {"V 3d": {"electrons_per_atom": 4.3, "centre_eV": -1.98, "lower_mark_eV": -4.3, "upper_mark_eV": -0.5}, "Al 3p": {"electrons_per_atom": 2.1, "centre_eV": -4.26, "lower_mark_eV": -8.7, "upper_mark_eV": -1.1}}, "states_at_the_fermi_level_per_eV_per_atom": 0.39, "mean_states_per_eV_per_atom_in_ranges_from_the_fermi_level": {"−1.5 to 0 eV": 0.33, "−0.3 to 0 eV": 0.37, "0 to 0.3 eV": 0.32, "0 to 1.5 eV": 0.45}, "shares_at_the_fermi_level_percent": {"Al 3p": 50, "V 3d": 24, "the rest": 27}, "states_at_the_fermi_level_per_eV_per_atom_of_its_element": {"V 3d": 1.03, "Al 3p": 0.21}}, "ground_state": {"method": "r²SCAN", "program": "our DFT code", "energy_above_hull_meV_per_atom": 31, "magnetic_order": "none"}, "notes_on_the_results": {"notes": ["Within 1.5 eV of the Fermi level the density of states, per eV and atom and averaged over about 0.1 eV, is highest (0.59) at +0.85 eV. Within 1.5 eV of the Fermi level it is lowest (0.19) at −0.35 eV."]}, "run_times": {"this_property": ["Our DFT code, r²SCAN single point with density of states (45 atoms, 5×5×5 k-mesh, 8×8×8 k-mesh for the density of states): 74 s on 16 vCPUs (AMD EPYC)."]}}